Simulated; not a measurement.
{"formula": "Pa3NpN7", "space_group": "Cmcm", "property": "refractive index and optical absorption", "method": {"name": "r²SCAN by independent particles, moved to HSE06's gap, without excitons, local fields, phonons or spin–orbit coupling", "program": "dft", "known_error": "We have no test on magnets, and in our tests on 54 other crystals with direct gaps over 1.2 eV, it missed the refractive index measured below the gap by 3% on average."}, "notes": ["Spin–orbit coupling, which is left out, splits a partly filled f shell, and may change the gap and this spectrum markedly.", "The onsets share the error of HSE06's gap. We have no test on such magnets, and in our tests on four magnetic dioxides of actinides HSE06 missed the measured gap by 0.3 eV on average.", "Coordinates of k are in the reciprocal axes of the conventional cell.", "The remaining notes are on the crystal's structure and ground state.", "Few compounds of Pa have been made, so a missing competing phase is likelier than usual.", "A partly filled 5f shell has several states in r²SCAN, and a calculation can end in one that is up to 0.1 eV per atom above the lowest, with another gap and another ranking of the magnetic orders.", "The ground state's moments on neptunium are the spins alone, without the orbital moments that spin–orbit coupling brings. The real moments on neptunium, and their order, may be quite different, or they may vanish.", "r²SCAN puts the filled 5f levels of neptunium too high and the empty ones too low, so the real gap may be much wider than r²SCAN's.", "With spin–orbit coupling a gap in r²SCAN is usually too narrow, so it needn't be nearer the real one than the gap without.", "r²SCAN can choose the wrong magnetic order, or give one to a crystal that really has none."], "caution": "The crystal's structure or ground state is in some doubt; see the notes after the results.", "values": {"refractive_index_at_long_wavelengths": 3.1, "electronic_permittivity": 9.61, "refractive_index_at_589_nm": 3.46, "birefringence_at_long_wavelengths": 0.02, "birefringence_at_589_nm": 0.008, "abbe_number": null, "onset_of_direct_absorption_at_1_per_μm_eV": 2.38, "onset_above_band_gap_eV": 0.17, "onset_of_direct_absorption_at_10_per_μm_eV": 2.88, "direct_absorption_at_589_nm_per_μm": 0, "efficiency_of_an_ideal_solar_cell_0.5_μm_thick_by_direct_absorption_percent": 14.0}, "structure": {"cell": {"a": 7.574, "b": 10.757, "c": 7.59}, "sites": [["Pa", "4a", 0, 0, 0], ["Pa", "8g", 0.2347, 0.2613, 0.25], ["Np", "4b", 0, 0.5, 0], ["N", "4c", 0, 0.1346, 0.25], ["N", "4c", 0, 0.4072, 0.25], ["N", "4c", 0, 0.8716, 0.25], ["N", "16h", 0.2188, 0.3755, 0.5241]], "relaxed_in": "r²SCAN", "starting_structure": "a calculated one from the Alexandria database"}, "ground_state": {"method": "r²SCAN", "program": "dft", "energy_above_hull_meV_per_atom": 6, "magnetic_order": "ferromagnetic", "kind_of_order_is_decided_in_this_method": false}, "notes_on_the_results": {"notes": ["Every transition is moved up by 0.85 eV, which makes the least direct gap 2.23 eV, as in HSE06. The band gap in HSE06 is 2.21 eV, and without phonons nothing is absorbed between the two.", "The transition across r²SCAN's least direct gap, at the zone-boundary point k = (0, 1, 0), is forbidden or nearly so: its Kane energy 2|p|²/m is under 0.01 eV. The first transition at that point whose mean Kane energy is 1 eV or more lies 0.54 eV higher.", "Some polarisation reaches 1 per μm at 2.32 eV, and at 2.61 eV all of them do, a spread of 0.29 eV. By axis, it is first reached at 2.61 eV along a, 2.42 eV along b and 2.32 eV along c.", "Up to 9 eV, the mean ε₂, smoothed by 0.1 eV, has a peak of 13 at 3.7 eV.", "The mean index rises by 0.4034 from 656 to 486 nm, for an Abbe number of 6.1, which doesn't count, since the crystal absorbs at or near those wavelengths.", "Sunlight (AM1.5G) offers 10.5 mA/cm² above the band gap of 2.21 eV, of which a film 500 nm thick on a mirror, with no reflection at its front, absorbs 8.0. With only the radiative loss of a perfect absorber with that gap, a film's efficiency would be 14.0%.", "In a magnet one shift for all transitions is crude, and those within an ion's own shell, which colour many such crystals, are missing. With Pa and Np, spin–orbit coupling could lower the edge by anything from almost nothing to about 1.2 eV, and no value from this spectrum is corrected for that. If p, d or f levels of Pa and Np form a band edge, spin–orbit coupling mixes them, which can brighten a weak or forbidden transition, though not one that parity forbids, and can shrink the spread between polarisations. r²SCAN misplaces the f levels of Pa and Np, so the transitions from or to them are unreliable.", "The remaining notes are on the crystal's structure and ground state.", "The magnetic order is undecided, since the lowest states are too close to rank with confidence."]}, "run_times": {"this_property": ["HSE06 single point with band energies, 2 runs (22 atoms, 36 k-points, bands at 6 k-points, spin-polarised): 7.5 to 10 min each on 16 vCPUs (Intel Xeon).", "PBEsol+U single point, 2 runs (22 atoms, 8 k-points, spin-polarised): 27 to 39 s each on 4 vCPUs (Intel Xeon).", "PBEsol+U search for the lowest filling of the orbitals (22 atoms, 8 k-points, spin-polarised, light settings): 40 s on 4 vCPUs (Intel Xeon).", "r²SCAN single point with independent-particle optics, 2 runs (22 atoms, 180 k-points, spin-polarised): 76 s (1 k-point for the optics, 125 empty bands) and 20 min (163 empty bands, k·p interpolation between the k-points) on 16 vCPUs (Intel Xeon).", "Together these used 11 vCPU-hours."]}}